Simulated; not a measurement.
{"formula": "FeCr2S4", "space_group": "Fd-3m", "property": "relaxed structure and ground state", "method": {"name": "r²SCANh", "program": "dft", "in_general": "The crystal is relaxed with density functional theory in a plane-wave PAW code, using r²SCANh, a hybrid of r²SCAN with a tenth of exact exchange, with spin. DFT starts from a learned potential's guess (PET-MAD or PET-OMat) where that lies near the starting structure, and from the starting structure too where the guess goes far. A few collinear magnetic orders are tried wherever a moment survives, and the relaxation keeps the starting symmetry unless such an order lowers it. All this is at 0 K, for perfectly ordered crystals, without zero-point energy, spin–orbit coupling, a Hubbard U or long-range dispersion forces. Here r²SCAN relaxes each crystal first and searches its magnetic orders. r²SCANh then relaxes it again on a coarser k-mesh, and its energy is corrected to the usual mesh by the change that r²SCAN shows between the two. That leaves an error of about 2 meV per atom in an insulator, and up to 20 in a metal. Where both functionals give a crystal no moments and a gap of over 0.15 eV, and r²SCAN shows that the coarser mesh displaces its structure, that is corrected in the same way."}, "caution": "Some of these results are doubtful; see the notes after them.", "values": {"volume_Å3_per_atom": 17.94, "density_g_per_cm3": 3.81, "formation_energy_eV_per_atom": -1.044, "band_gap_eV": 1.38, "least_direct_gap_eV": 1.59, "magnetic_order": "ferrimagnetic", "net_spin_moment_μB_per_formula_unit": 2.0, "largest_atomic_spin_moment_μB": 3.39}, "structure": {"origin_choice": 2, "cell": {"a": 10.015}, "sites": [["Fe", "8a", 0.125, 0.125, 0.125], ["Cr", "16d", 0.5, 0.5, 0.5], ["S", "32e", 0.2598, 0.2598, 0.2598]], "relaxed_in": "r²SCANh", "starting_structure": "a measured one from the Crystallography Open Database", "before_relaxation": {"space_group": "Fd-3m", "origin_choice": 2, "cell": {"a": 9.998}, "sites": [["Fe", "8a", 0.125, 0.125, 0.125], ["Cr", "16d", 0.5, 0.5, 0.5], ["S", "32e", 0.258, 0.258, 0.258]]}}, "measured": ["Measured at an unlisted temperature: a = 9.998 Å (Riedel et al., Journal of Solid State Chemistry, 1981; COD 9012149). The relaxed volume is 0.5% larger. In the measured cell, the relaxed fractional coordinates put every atom within 0.04 Å of its measured place."], "notes_on_the_results": {"notes": ["Relaxed FeCr₂S₄: space group Fd-3m, 14 atoms in the primitive cell, 17.94 Å³ per atom, 3.81 g/cm³", "Neighbours: Fe has 4 S at 2.34 Å [FeS₄ tetrahedron]. Cr has 6 S at 2.41 Å [CrS₆ octahedron, angles 85 to 95°]. S has 1 Fe at 2.34 Å and 3 Cr at 2.41 Å. The shortest Cr–Cr distance is 3.54 Å.", "Formation energy: −1.044 eV per atom, from ferromagnetic bcc Fe (space group Im-3m), antiferromagnetic bcc Cr (space group Im-3m) and orthorhombic S₈ (space group Fddd).", "Magnetism: ferrimagnetic, with a net moment of 2.00 μB per formula unit (μ₀M = 0.186 T). Spins are parallel out to 3.54 Å, and opposed in all of the Cr–Fe pairs at 4.15 Å and in none of the Fe–Fe pairs at 4.34 Å. The moments within atomic spheres, whose radii are about 0.4 of each atom's shortest bond and so grow with it, are Fe −3.39, Cr 2.77, S −0.10 μB. r²SCAN searched the magnetic orders from 18 collinear starts. r²SCANh ran two states with opposed spins, and at least the lowest was then relaxed in it, as were parallel spins. In r²SCANh it lies 29 meV per Fe or Cr atom below them. In r²SCAN itself, the best order with opposed spins lies 53 meV per Fe or Cr atom below parallel spins.", "The d or f electrons can settle in several states. Started from orbitals that a U had ordered, they end 47 meV per atom lower than from the usual start, before r²SCANh moves any atom, and that state is given. The U itself isn't in the result.", "r²SCAN had relaxed the crystal to 17.62 Å³ per atom.", "In our tests HSE06 gave gaps of over 1 eV to several magnetic chalcogenides of V to Ni that may really be metals. So this one's gap may be false too, and its energy and structure are less sure than usual.", "Band gap (r²SCANh): 1.38 eV, indirect, from a point near k = (0.72, 0.22, 0.17) to X. At their nearest, the two edges' k-points lie 0.25 Å⁻¹ apart. Both edges belong to the majority spin. The least direct gap within one spin is 1.59 eV, at X. On this structure r²SCAN's gap is 0.33 eV, from a point near k = (0.73, 0.29, 0) to a point near k = (0.31, 0, 0), and its least direct gap within one spin is 0.41 eV. Here k is in the reciprocal axes of the conventional cell."], "on_the_method": {"caveats": ["In our tests HSE06 gave gaps of over 1 eV to several magnetic chalcogenides of V to Ni that may really be metals. So this one's gap may be false too, and its energy and structure are less sure than usual."]}}, "run_times": {"this_calculation": ["r²SCAN single point, 13 runs (14 atoms, spin-polarised): from 7 s (5×5×5 k-mesh, light settings) to 29 s (7×7×7 k-mesh) on 4 vCPUs (AMD EPYC), summing to 3.6 min.", "r²SCAN relaxation, 2 runs (14 atoms, 6×6×6 k-mesh, spin-polarised): 37 s (5 steps) and 76 s (4 steps) on 16 vCPUs.", "r²SCAN single point, 12 runs (14 atoms): from 7 s (5×5×5 k-mesh, light settings) to 34 s (4×4×4 k-mesh, spin-polarised) on 4 vCPUs (AMD EPYC), summing to 4.0 min.", "r²SCAN single point, 4 runs (spin-polarised): from 9 s (14 atoms, 7×7×7 k-mesh) to 36 s (28 atoms, 64 k-points, light settings) on 16 vCPUs (AMD EPYC), summing to 98 s.", "r²SCAN relaxation, 2 runs (14 atoms, spin-polarised, 5 steps): 14 s (75 k-points) and 18 s (144 k-points) on 16 vCPUs (AMD EPYC).", "r²SCAN+U single point, 4 runs (14 atoms, 4×4×4 k-mesh, spin-polarised): 18 to 35 s each on 4 vCPUs (AMD EPYC), summing to 1.8 min.", "r²SCAN+U search for the lowest filling of the orbitals, 2 runs (14 atoms, 2×2×2 k-mesh, spin-polarised, light settings): 7 to 84 s each on 4 vCPUs (AMD EPYC).", "r²SCAN+U single point, 17 runs (spin-polarised): from 6 s (14 atoms, 32 k-points, light settings) to 52 s (28 atoms, 16 k-points, light settings) on 4 vCPUs (AMD EPYC), summing to 6.0 min.", "r²SCANh single point, 5 runs (14 atoms, 4×4×4 k-mesh, spin-polarised): 70 s to 4.5 min each on 16 vCPUs, summing to 14 min.", "PBEsol+U single point, 9 runs (14 atoms, 2×2×2 k-mesh, spin-polarised): 8 to 62 s each on 4 vCPUs (AMD EPYC), summing to 3.0 min.", "PBEsol+U search for the lowest filling of the orbitals, 3 runs (14 atoms, 2×2×2 k-mesh, spin-polarised, light settings): 17 to 62 s each on 4 vCPUs (AMD EPYC), summing to 2.2 min.", "PBEsol+U single point, 8 runs (14 atoms, 2×2×2 k-mesh, spin-polarised): 6 to 36 s each on 4 vCPUs (AMD EPYC), summing to 1.7 min.", "r²SCANh single point, 2 runs (14 atoms, spin-polarised): 66 s (4×4×4 k-mesh) and 2.6 min (3×3×3 k-mesh) on 16 vCPUs.", "r²SCANh relaxation, 3 runs (14 atoms, 4×4×4 k-mesh, spin-polarised, 4 steps): 7.3 to 18 min each on 16 vCPUs (Intel Xeon), summing to 42 min.", "r²SCAN single point with band energies, 3 runs (14 atoms, 7×7×7 k-mesh, spin-polarised): from 19 s (bands at 19 k-points) to 61 s (bands at 65 k-points) on 16 vCPUs, summing to 1.9 min.", "r²SCANh single point with band energies (14 atoms, 3×3×3 k-mesh, bands at 5 k-points, spin-polarised): 50 s on 16 vCPUs (AMD EPYC).", "Together these used 19 vCPU-hours."]}}